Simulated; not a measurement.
{"formula": "Pb3TiO5", "space_group": "P2_1", "property": "dielectric response", "method": {"name": "r²SCAN perturbation theory, at 0 K", "program": "dft", "known_error": "In our tests of r²SCAN on salts of Pb or Bi, without spin–orbit coupling, the static permittivity was typically 17% from the measured one and up to 68% (12 crystals), and no electronic permittivity under 10 was compared with a measurement."}, "notes": ["r²SCAN can greatly overstate the polar distortion of a salt of Pb or Bi, and the frequencies and the static permittivity may then be well off.", "The indices and the reflectance, at normal incidence, hold well below the gap and above the vibrations, and the polarisability is by Clausius and Mossotti's relation. A single permittivity is a mean over directions, and the single index and the reflectance follow from the mean electronic permittivity. The principal indices are listed lowest first, and the birefringence is their spread.", "Tensors have x along a and y in the plane of a and b, and a Born tensor is that of the atom at its site's listed position, with a row for each direction of the field. An element's sites are numbered in the structure's order.", "The listed frequencies are harmonic, at Γ and transverse, with each degenerate set given once. Stability away from Γ wasn't calculated.", "The static permittivity is for a cell that keeps its shape, so it leaves out any part from a piezoelectric strain.", "The remaining notes are on the crystal's structure and ground state.", "In a wide-gap oxide of Ti, V, Nb, Ta, Mo or W, the gap in r²SCAN is typically 0 to 15% below the measured edge of absorption, by our tests.", "With spin–orbit coupling a gap in r²SCAN is usually too narrow, so it needn't be nearer the real one than the gap without."], "caution": "Some of these results are doubtful; see the notes after them.", "values": {"static_permittivity": 18.9, "electronic_permittivity": 5.03, "ionic_permittivity": 13.8, "refractive_index": 2.24, "principal_refractive_indices": [2.186, 2.263, 2.277], "birefringence": 0.091, "reflectance_below_the_gap": 0.147, "electronic_polarisability_Å3_per_formula_unit": 22.2, "static_permittivity_tensor": [[19.6, 0, 6.1], [0, 14.2, 0], [6.1, 0, 22.8]], "electronic_permittivity_tensor": [[5.08, 0, 0.18], [0, 5.12, 0], [0.18, 0, 4.89]], "born_charges_e": [{"site": "Pb1", "mean": 3.0, "tensor": [[3.15, 0.03, 0.12], [0.5, 2.99, 0.09], [0.25, 0.38, 2.86]]}, {"site": "Pb2", "mean": 3.04, "tensor": [[3.08, -0.17, 0.14], [-0.13, 2.85, 0.26], [0.05, 0.49, 3.18]]}, {"site": "Pb3", "mean": 2.99, "tensor": [[3.14, 0.57, 0.36], [0.33, 2.83, 0.44], [0.35, 0.21, 3.0]]}, {"site": "Ti", "mean": 4.13, "tensor": [[4.06, -0.31, 0.03], [0.11, 4.45, -0.12], [0.1, -0.23, 3.87]]}, {"site": "O1", "mean": -2.62, "tensor": [[-2.88, -1.0, -0.35], [-1.01, -2.55, 0.52], [-0.33, 0.65, -2.42]]}, {"site": "O2", "mean": -2.58, "tensor": [[-3.68, 0.88, -0.61], [1.13, -2.06, -0.29], [-0.34, -0.55, -2.0]]}, {"site": "O3", "mean": -2.73, "tensor": [[-2.38, 0.01, -0.57], [0.24, -2.29, 0.99], [-0.87, 1.0, -3.51]]}, {"site": "O4", "mean": -2.64, "tensor": [[-2.61, -0.09, 1.1], [-0.02, -2.13, -0.73], [0.96, -0.84, -3.2]]}, {"site": "O5", "mean": -2.58, "tensor": [[-1.88, -0.55, -0.23], [-0.96, -4.09, 0.38], [-0.17, 0.22, -1.78]]}], "infrared_active_frequencies_cm-1": [29, 40, 49, 53, 54, 64, 71, 72, 76, 81, 81, 88, 97, 110, 112, 124, 127, 132, 148, 162, 167, 176, 187, 195, 205, 218, 231, 234, 244, 282, 290, 298, 319, 338, 339, 346, 359, 377, 383, 396, 397, 471, 517, 617, 617, 638, 645, 664, 747, 757, 767], "permittivity_that_each_adds": [0.08, 0.07, 0.52, 0.02, 0.03, 1.86, 0.42, 0.06, 0.17, 0.04, 0.0, 0.13, 1.03, 0.48, 0.11, 0.01, 0.19, 3.09, 0.18, 0.83, 0.15, 0.32, 0.03, 0.17, 0.51, 0.15, 0.36, 0.04, 0.1, 0.0, 0.03, 0.0, 0.04, 0.0, 0.16, 0.0, 0.14, 0.23, 0.06, 0.19, 0.14, 0.3, 0.09, 0.01, 0.46, 0.4, 0.01, 0.35, 0.0, 0.0, 0.02], "other_optical_frequencies_cm-1": [], "highest_polar_longitudinal_frequency_cm-1": 777}, "structure": {"cell": {"a": 5.459, "b": 10.56, "c": 5.65, "beta": 93.63}, "sites": [["Pb", "2a", 0.0222, 0, 0.0096], ["Pb", "2a", 0.0091, 0.2711, 0.5024], ["Pb", "2a", 0.4727, 0.5167, 0.5488], ["Ti", "2a", 0.4714, 0.2793, 0.0465], ["O", "2a", 0.1436, 0.9558, 0.3947], ["O", "2a", 0.2014, 0.8154, 0.9011], ["O", "2a", 0.3266, 0.3598, 0.7862], ["O", "2a", 0.3191, 0.3471, 0.2959], ["O", "2a", 0.4117, 0.1117, 0.0399]], "relaxed_in": "r²SCAN", "starting_structure": "a calculated one from the Open Quantum Materials Database"}, "ground_state": {"method": "r²SCAN", "program": "dft", "energy_above_hull_meV_per_atom": 32, "magnetic_order": "none"}, "notes_on_the_results": {"notes": ["The k-mesh may be coarse for the vibrations. It wasn't refined further, since a small error in their forces would change the static permittivity by under 4%.", "Of the 13.8 that the ions add to the mean permittivity, 3.09 comes from the vibration at 132 cm⁻¹ (kinetic energy 52% O, 30% Pb and 19% Ti) and 1.86 from that at 64 cm⁻¹ (88% Pb). The lowest vibration that adds 0.1 or more is at 49 cm⁻¹ (94% Pb), and adds 0.52. The polar vibrations' mean frequency, weighted by what each adds and taken over inverse squares, is 102 cm⁻¹. That leaves out those under 40 cm⁻¹, which together add only 0.08.", "The lowest optical vibration's kinetic energy is 86% Pb, and the highest one's 94% O."]}, "run_times": {"this_property": ["r²SCAN DFPT Γ-point phonons, permittivity and Born charges with their ground state (18 atoms, 36 k-points, further k-points of its own for the field's response): 6 s on one H100 GPU."]}}